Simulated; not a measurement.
{"formula": "Ba3La2PuTe6", "space_group": "C2/m", "property": "band gap", "method": {"name": "HSE06, without phonons or spin–orbit coupling", "program": "dft", "known_error": "In our tests HSE06 left no gap in two magnets that are measured to have one of about 1 eV or more."}, "notes": ["The calculation keeps the crystal's symmetry, so it could miss a gap that needs orbitals or charges to order, or atoms to pair.", "The remaining notes are on the crystal's structure and ground state.", "A partly filled 5f shell has several states in r²SCAN, and a calculation can end in one that is up to 0.1 eV per atom above the lowest, with another gap and another ranking of the magnetic orders. In our tests, r²SCAN's volumes for metals with moments on plutonium ran from 6% too small to 10% too large.", "The ground state's moments on plutonium are the spins alone, without the orbital moments that spin–orbit coupling brings. The real moments on plutonium, and their order, may be quite different, and in many such metals they vanish.", "DFT can miss strong correlation in the 5f bands of plutonium, so the real states at the Fermi level may be quite different.", "r²SCAN+rVV10 can give a metal moments that are too large, or that the real one lacks, and can choose the wrong order."], "caution": "The crystal's structure or ground state is in some doubt; see the notes after the results.", "values": {"band_gap_eV": 0.0}, "structure": {"cell": {"a": 20.751, "b": 4.686, "c": 9.559, "beta": 104.69}, "sites": [["Ba", "2a", 0, 0, 0], ["Ba", "4i", 0.3329, 0, 0.6658], ["La", "4i", 0.3339, 0, 0.1673], ["Pu", "2c", 0, 0, 0.5], ["Te", "4i", 0.1609, 0, 0.5935], ["Te", "4i", 0.1712, 0, 0.073], ["Te", "4i", 0.4959, 0, 0.2646]], "relaxed_in": "r²SCAN+rVV10", "starting_structure": "a calculated one from the Alexandria database"}, "ground_state": {"method": "r²SCAN+rVV10", "program": "dft", "energy_above_hull_meV_per_atom": 29, "band_gap_eV": 0.0, "band_gap_with_spin_orbit_eV": 0.0, "magnetic_order": "ferromagnetic", "kind_of_order_is_decided_in_this_method": false}, "notes_on_the_results": {"notes": ["Neither spin has a gap at the Fermi level in HSE06.", "The remaining notes are on the crystal's structure and ground state.", "The magnetic order is undecided, since the states that were compared may fill their orbitals differently."]}, "run_times": {"this_property": ["HSE06 single point with band energies (12 atoms, 36 k-points, bands at 13 k-points, spin-polarised): 24 min on 32 vCPUs (Intel Xeon).", "PBEsol+U single point, 3 runs (12 atoms, 6 k-points, spin-polarised): 19 to 73 s each on 4 vCPUs (Intel Xeon), summing to 2.2 min.", "PBEsol+U search for the lowest filling of the orbitals (12 atoms, 6 k-points, spin-polarised, light settings): 2.7 min on 4 vCPUs (Intel Xeon).", "HSE06 single point with band energies, with its SCF unconverged, 2 runs (12 atoms, 36 k-points, bands at 13 k-points, spin-polarised): 2.4 to 3.5 min each on 32 vCPUs (Intel Xeon).", "Together these used 16 vCPU-hours."]}}